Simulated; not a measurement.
{"formula": "Ba2LaMoO6", "space_group": "C2/m", "property": "effective masses", "method": {"name": "r²SCAN+U without spin–orbit coupling or phonons, as the bare bands' conductivity masses, averaged over each edge's carriers at 300 K", "program": "The DFT code and BoltzTraP2 26.3.1"}, "notes": ["A carrier's mass is the harmonic mean over directions.", "The distance to the next band is the least at one k-point, among the states within 0.1 eV of the edge.", "The masses are averaged over magnetic domains.", "The moments are held in their order, which a real crystal may have lost at 300 K. Another order, even of nearly the same energy, can halve or double a heavy mass.", "These masses can depend strongly on the U, and with the same U two codes differed by a quarter in one of our tests. Real carriers in such a crystal may hop as small polarons, which are left out.", "The remaining notes are on the crystal's structure and ground state.", "The gap in r²SCAN+U may be too narrow, but a U on Mo or W can also open a gap in a crystal that is really a metal.", "r²SCAN+U can choose the wrong magnetic order, or give one to a crystal that really has none.", "A U can give moments to a compound with one d electron that really has none, as it does the metal SrVO₃, and VO₂, whose ions really pair."], "caution": "Some of these results are doubtful; see the notes after them.", "values": {"electron_mass_mₑ": 1.1, "electron_masses_by_direction_mₑ": {"at 2° from the normal to the bc plane": 0.76, "at 2° from c": 1.5, "along b": 1.5}, "electron_density_of_states_mass_mₑ": 2.0, "effective_density_of_conduction_states_at_300_K_per_cm3": 6.9e+19, "distance_to_the_next_conduction_band_of_its_spin_eV": 0.19, "hole_mass_mₑ": 5.8, "hole_masses_by_direction_mₑ": {"at 9° from [10−1]": 4.3, "along b": 4.5, "at 25° from [101]": 16}, "hole_density_of_states_mass_mₑ": 8.4, "effective_density_of_valence_states_at_300_K_per_cm3": 6.1e+20, "distance_to_the_next_valence_band_of_its_spin_eV": 1.6}, "structure": {"cell": {"a": 10.439, "b": 6.105, "c": 6.167, "beta": 125.55}, "sites": [["Ba", "4i", 0.2472, 0, 0.7378], ["La", "2a", 0, 0, 0], ["Mo", "2d", 0, 0.5, 0.5], ["O", "4i", 0.2807, 0, 0.213], ["O", "8j", 0.0383, 0.2667, 0.3104]], "relaxed_in": "r²SCAN+U (U = 2.7 eV on Mo)", "starting_structure": "a guess, made by putting other elements into another crystal's structure, and relaxing or resizing it with learned potentials"}, "ground_state": {"method": "r²SCAN+U", "program": "dft", "energy_above_hull_meV_per_atom": 16, "magnetic_order": "antiferromagnetic"}, "notes_on_the_results": {"notes": ["The magnetic cell is twice as large as the crystal's primitive cell. That folds the bands, so the next band can be the same one, brought from another wavevector.", "The remaining notes are on the crystal's structure and ground state.", "The crystal's relaxation began in space group P-1 with 10 atoms in the primitive cell, and ended within 0.03 Å of the higher symmetry of space group C2/m."], "on_the_method": {"known_error": "We have no test on magnets or on bands as narrow as its holes', whose masses depend strongly on the functional and the U, and whose real carriers often hop as small polarons."}}, "run_times": {"this_property": ["r²SCAN+U single point with band energies, 5 runs (20 atoms, 108 k-points, spin-polarised): from 36 s (bands at 262 k-points) to 71 s (bands at 85 k-points) on 16 vCPUs, summing to 4.7 min.", "BoltzTraP2, band interpolation and Boltzmann transport (20 atoms, 6 bands, 609 irreducible k-points): 8 s on 4 vCPUs (AMD EPYC).", "Together these used 75 vCPU-minutes."]}}